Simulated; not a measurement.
{"formula": "LiH", "space_group": "Fm-3m", "property": "the elastic constants, and the bulk, shear and Young's moduli", "method": {"name": "small strains, starting from the crystal as relaxed in vdW-DF3-opt2", "program": "VASP 6.6.1", "run_in": "vdW-DF3-opt2", "as_run": ["VASP strained the relaxed crystal, in vdW-DF3-opt2."], "in_general": "The cell is strained slightly along each independent direction, its atoms are relaxed, and the elastic constants are read from the stresses, in the ground state's own method and magnetic order. The moduli are Hill's means for a dense polycrystal at 0 K. They say how a perfect crystal gives at first, and nothing of when it yields or breaks. Our DFT code, VASP or ABINIT gives the forces and stresses, and our own scripts fit the constants to them. Outside our DFT code they also relax the atoms, and they correct VASP's stress for its cutoff."}, "notes": ["VASP strained the relaxed crystal, in vdW-DF3-opt2."], "structure": {"cell": {"a": 3.991}, "sites": [["Li", "4a", 0, 0, 0], ["H", "4b", 0.5, 0.5, 0.5]], "relaxed_in": "vdW-DF3-opt2", "starting_structure": "a measured one, of the deuterated compound, from the Crystallography Open Database"}, "values": {"bulk_modulus_in_GPa": 35, "shear_modulus_in_GPa": 44, "Young's_modulus_in_GPa": 93}, "notes_on_the_results": {"notes": ["Elastic constants in GPa (atoms relaxed under strains of about 1%): C₁₁ = 83.1, C₁₂ = 11.4, C₄₄ = 50.4.", "A polycrystal, by Hill's mean: bulk modulus 35.3 GPa, shear modulus 44.0 GPa, Young's modulus 93.2 GPa, Poisson's ratio 0.06."]}, "run_times": {"this_calculation": ["The learned potential PET-OMat, finite-difference Hessian to precondition DFT's relaxation, 2 runs (2 atoms): 1 s each on 4 vCPUs (AMD EPYC).", "VASP, vdW-DF3-opt2 relaxation in a fixed cell for the elastic constants, 2 runs (2 atoms, 10×10×10 k-mesh, 1 step): 10 to 11 s each on 16 vCPUs (AMD EPYC).", "Together these used 5.7 vCPU-minutes."]}}